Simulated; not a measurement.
{"subject": "Diffusion of one Rh adatom at an A step (with a square microfacet) of Rh(111)", "series": ["Adatoms at an A step (with a square microfacet) of Rh(111), in which the adatom changes", "Rh adatoms at an A step (with a square microfacet) of metals' close-packed faces, in which the substrate's metal changes", "Metals' own adatoms at an A step (with a square microfacet) of metals' close-packed faces, in which the metal changes"], "substrate": "The cell has Rh₈₀ and one adatom, in 10.69 × 11.02 Å at 90°, and is 24.1 Å high. It was cut from the fcc crystal (a = 3.780 Å in PBEsol), with close-packed rows along x, and its lowest 40 atoms are held. The slab is the vicinal (3 2 2) face, whose straight steps have no kinks and lie only four or five rows apart. The clean slab was relaxed in each semilocal method, also from one random shake, which found nothing lower by over 0.02 eV. No other reconstruction was tried, whatever the real face does.", "method": {"PBEsol": "Plane-wave PAW in the DFT code, with a cutoff of 420 eV (the middle of a smooth one), 3 × 3 k-points centred on Γ, Gaussian smearing of 0.15 eV extrapolated to zero, and a dipole correction. Spin is collinear, with a free moment. Each site and saddle is converged to 0.03 eV/Å on DFT's own forces, and each saddle's DFT curvature along its path is negative or nearly zero, unless a doubt says otherwise. Forces had an SCF tolerance of 1e-6 eV an atom, which is looser than the default. Each energy had the default, and the program's search for lower electronic states. In a magnetic slab that search keeps the order of the slab's moments.", "r²SCAN+rVV10": "Converged in the same way at its own lattice constant (+0.2%), with a cutoff of 450 eV. Its points began at PBEsol's, and it had no search of its own for other sites or paths.", "RPBE": "Converged in the same way at its own lattice constant (+1.9%), with a cutoff of 420 eV. Its points began at PBEsol's, and it had no search of its own for other sites or paths.", "search": "The learned potential PET-MAD-S v1.6.0, corrected to this case's 28 PBEsol points, proposed the structures. From 18 unlike places it found 6 sites and traced 4 paths between sites, and 3 exchanges with one surface atom, of which DFT followed the lowest if it came within about 0.6 eV of the hops. Every energy here is DFT's, but which sites a saddle joins, and the stability of each point in other directions, rest on that corrected potential.", "left_out": "The energies have no zero-point or thermal part, and no spin–orbit coupling. The cell is neutral, and the surface has no defects but those named."}, "known_errors": ["Against 5 measured barriers along steps, r²SCAN+rVV10's median error is 35% (0.27 eV), and against 10 measured Ehrlich–Schwoebel barriers it is 0.15 eV (120% of their mean size), with 0.68 eV the worst. PBEsol's are 39% and 136%, and RPBE's 30% and 98%. Always guessing the median measured value would err by 18% and 0.05 eV (44%), so both miss our marks. It was noticed afterwards that one measured descent probably counts from a trap at the step's brink. Counted so, r²SCAN+rVV10's median error falls to 0.10 eV (85%), which still misses. Real steps have kinks, at which descent can be easier. On flat faces, mostly of metals, r²SCAN+rVV10's barriers have a median error of 26% against 87 measurements, which misses our mark of 20%.", "Against 26 measured adsorption energies of metal atoms, nearly all on metals, r²SCAN+rVV10's median error is 26% (0.53 eV; always guessing the measured median gives 15%), and it binds too strongly in 21. That misses our mark of 10%.", "A harder search from other starts, begun on another potential, was made for 7 random cases of this sort (1 slower one had not ended, and may do worse). It changed none of 27 barriers by over 0.03 eV, and 1 more had a value in only one of the searches. Rearranged structures are only met by chance, and it met one over 0.1 eV below the usual search's lowest in none of those cases.", "In 4 random cases at steps, one more layer with a finer k-mesh and more vacuum changed barriers by a mean of 0.02 eV (4% of their mean size) and at most 0.05 eV, and adsorption energies by a mean of 0.01 eV (1% or less of their mean size) and at most 0.01 eV. It changed one case's Ehrlich–Schwoebel barriers by more, from +0.09 to -0.06 eV by a hop, and from -0.07 to -0.16 by exchange. Wider terraces weren't tried. "], "meanings": "An adsorption energy is from the clean slab and the free atom, and is negative where the atom binds. The terrace's hop runs along the step, between the first and second rows behind the edge's own. A barrier for descending counts from the lowest site at the brink, or from the terrace's if the brink has none. An Ehrlich–Schwoebel barrier is the descent's saddle less that of the terrace's hop. In an exchange the adatom takes the place of an atom of the edge, and pushes it out to the step's foot. Exchange on the terrace and along the foot isn't covered, though on some (100) faces it is the terrace's easier move.", "doubts": ["Some of these results are doubtful; see the notes after them."], "energies_eV": {"barrier for hopping on the terrace": {"PBEsol": 0.17, "r²SCAN+rVV10": 0.164, "RPBE": 0.15}, "barrier for hopping along the step's foot": {"PBEsol": 0.783, "r²SCAN+rVV10": 0.733, "RPBE": 0.677}, "barrier for descending by a hop": {"PBEsol": 0.757, "r²SCAN+rVV10": 0.631, "RPBE": 0.606}, "Ehrlich–Schwoebel barrier, by a hop": {"PBEsol": 0.551, "r²SCAN+rVV10": 0.491, "RPBE": 0.425}, "barrier for descending by exchange": {"PBEsol": 0.45, "r²SCAN+rVV10": 0.353, "RPBE": 0.423}, "Ehrlich–Schwoebel barrier, by exchange": {"PBEsol": 0.244, "r²SCAN+rVV10": 0.213, "RPBE": 0.243}, "energy at the step's foot, from the terrace": {"PBEsol": -1.303, "r²SCAN+rVV10": -1.213, "RPBE": -1.03}, "adsorption energy at the step's foot": {"PBEsol": -6.285, "r²SCAN+rVV10": -5.431, "RPBE": -4.701}}, "agreement_between_methods": ["The barrier for hopping along the step's foot spans 0.106 eV among these 3 methods, or 15% of their mean size.", "The adsorption energy at the step's foot spans 1.584 eV among these 3 methods, or 29% of their mean size.", "Of descent by a hop and descent by exchange, descent by exchange is lower in PBEsol, r²SCAN+rVV10 and RPBE.", "They agree on the sign of each energy that more than one of them gives."], "rates_per_second": {"about": "At 25, 100, 250 and 400 °C, for crossing one copy of that saddle from the site that its barrier counts from, by transition-state theory with no tunnelling or recrossing. Every method takes PBEsol's prefactors, which treat the adatom alone, on a held slab, as a quantum harmonic oscillator. The prefactors haven't been checked against measurements, and an error of 0.1 eV in a barrier changes a rate 49-fold at 25 °C and 5.6-fold at 400 °C.", "hopping on the terrace": {"prefactor": "2.3e12, 2.3e12, 2.3e12, 2.3e12 (from vibrations of 2.9, 2.9 and 5.8 THz at the site, and 3.6 and 5.9 THz across the saddle)", "note": "The barrier is under 3 kT from 400 °C in PBEsol, r²SCAN+rVV10 and RPBE. The motion is then no longer by separate hops, and the rate is only a scale.", "PBEsol": "3.1e9, 1.2e10, 5.3e10, 1.2e11", "r²SCAN+rVV10": "3.9e9, 1.4e10, 6.1e10, 1.4e11", "RPBE": "6.7e9, 2.2e10, 8.3e10, 1.7e11", "fastest_over_slowest": "2.2, 1.9, 1.6, 1.4"}, "hopping along the step's foot": {"prefactor": "4.9e12, 4.9e12, 4.9e12, 4.8e12 (from vibrations of 3.6, 3.8 and 5.5 THz at the site, and 2.7 and 5.8 THz across the saddle)", "PBEsol": "2.9e-1, 1.3e2, 1.4e5, 6.7e6", "r²SCAN+rVV10": "2.0e0, 6.1e2, 4.2e5, 1.6e7", "RPBE": "1.8e1, 3.5e3, 1.5e6, 4.1e7", "fastest_over_slowest": "62, 27, 10, 6.2"}, "descending by a hop": {"prefactor": "2.3e12, 2.3e12, 2.3e12, 2.3e12 (from vibrations of 2.7, 2.9 and 6.0 THz at the site, and 3.7 and 5.7 THz across the saddle)", "PBEsol": "3.7e-1, 1.4e2, 1.2e5, 4.9e6", "r²SCAN+rVV10": "5.0e1, 6.9e3, 1.9e6, 4.3e7", "RPBE": "1.3e2, 1.5e4, 3.3e6, 6.7e7", "fastest_over_slowest": "3.6e2, 1.1e2, 28, 14"}, "descending by exchange": {"prefactor": "2.3e12, 2.3e12, 2.3e12, 2.3e12 (assumed to be that for hopping on the terrace, so these rates may be tenfold off or more)", "PBEsol": "5.7e4, 1.9e6, 1.1e8, 9.9e8", "r²SCAN+rVV10": "2.5e6, 3.9e7, 9.2e8, 5.3e9", "RPBE": "1.6e5, 4.5e6, 1.9e8, 1.6e9", "fastest_over_slowest": "44, 20, 8.6, 5.3"}}, "sites_and_saddles_in_PBEsol": {"terrace site": {"nearest_neighbours_A": "1 Rh at 2.43, 2 Rh at 2.44", "distance_beyond_the_edge's_row_A": -2.99, "height_over_the_edge's_row_A": 1.88, "most_displaced_atom_of_the_slab": "Rh, by 0.11 Å", "adatom's_Bader_charge_e": 0.01, "adatom's_Hirshfeld_moment_muB": 0.0, "change_in_the_work_function_eV": -0.35, "atoms_around_the_adatom_A": "Rh 0.00 0.00 0.00; Rh 0.00 1.25 -2.09; Rh -1.42 -1.16 -1.61; Rh 1.42 -1.15 -1.61; Rh 0.00 -3.32 -1.24; Rh -2.67 1.15 -2.08; Rh 2.68 1.15 -2.08; Rh 0.00 -0.78 -3.91"}, "saddle on the terrace": {"energy_over_the_terrace_site_eV": 0.17, "nearest_neighbours_A": "2 Rh at 2.38", "distance_beyond_the_edge's_row_A": -3.39, "height_over_the_edge's_row_A": 1.94, "most_displaced_atom_of_the_slab": "Rh, by 0.14 Å", "adatom's_Bader_charge_e": 0.01, "adatom's_Hirshfeld_moment_muB": 0.0, "change_in_the_work_function_eV": -0.33, "adatom's_rough_share_of_the_motion_along_the_path": 0.96, "atoms_around_the_adatom_A": "Rh 0.00 0.00 0.00; Rh -0.71 -1.61 -1.61; Rh 0.76 0.85 -2.09; Rh -1.91 0.73 -2.00; Rh 2.00 -1.47 -1.58; Rh 0.72 -3.73 -1.22; Rh -3.33 -1.50 -1.62; Rh -0.63 3.05 -2.52; Rh 3.40 0.76 -2.07; Rh 0.72 -1.18 -3.89"}, "site at the brink": {"energy_over_the_terrace_site_eV": -0.036, "nearest_neighbours_A": "3 Rh at 2.44", "distance_beyond_the_edge's_row_A": -0.7, "height_over_the_edge's_row_A": 1.89, "most_displaced_atom_of_the_slab": "Rh, by 0.08 Å", "adatom's_Bader_charge_e": -0.02, "adatom's_Hirshfeld_moment_muB": 0.0, "change_in_the_work_function_eV": -0.33, "atoms_around_the_adatom_A": "Rh 0.00 0.00 0.00; Rh 1.37 -1.12 -1.68; Rh -1.38 -1.12 -1.68; Rh 0.00 1.22 -2.12; Rh 2.68 1.14 -2.10; Rh -2.68 1.14 -2.10; Rh 0.00 -0.84 -3.91"}, "saddle of the descent by a hop": {"energy_over_the_terrace_site_eV": 0.721, "nearest_neighbours_A": "2 Rh at 2.34", "distance_beyond_the_edge's_row_A": 0.89, "height_over_the_edge's_row_A": 1.68, "most_displaced_atom_of_the_slab": "Rh, by 0.12 Å", "adatom's_Bader_charge_e": 0.0, "adatom's_Hirshfeld_moment_muB": 0.33, "cell's_moment_muB": 0.51, "change_in_the_work_function_eV": -0.3, "adatom's_rough_share_of_the_motion_along_the_path": 0.97, "atoms_around_the_adatom_A": "Rh 0.00 0.00 0.00; Rh 1.44 0.52 -1.77; Rh -1.44 0.52 -1.77; Rh 0.00 2.72 -2.20; Rh 1.34 -1.48 -3.47; Rh -1.34 -1.48 -3.47; Rh 0.00 0.76 -4.02"}, "saddle of the descent by exchange": {"energy_over_the_terrace_site_eV": 0.414, "nearest_neighbours_A": "1 Rh at 2.33, 1 Rh at 2.43, 1 Rh at 2.60, 1 Rh at 2.64", "distance_beyond_the_edge's_row_A": -0.5, "height_over_the_edge's_row_A": 1.24, "most_displaced_atom_of_the_slab": "Rh, by 1.34 Å, with its neighbours 1 Rh at 2.33, 1 Rh at 2.37, 1 Rh at 2.41, 1 Rh at 2.71, 1 Rh at 2.79 Å", "adatom's_Bader_charge_e": -0.04, "adatom's_Hirshfeld_moment_muB": 0.0, "change_in_the_work_function_eV": -0.11, "adatom's_rough_share_of_the_motion_along_the_path": 0.42, "atoms_around_the_adatom_A": "Rh 0.00 0.00 0.00; Rh -1.09 -1.83 -0.94; Rh 1.02 1.57 -1.56; Rh 2.27 -0.69 -1.07; Rh -1.66 1.45 -1.45; Rh -3.21 -0.69 -1.05; Rh 0.99 -0.50 -3.30; Rh -1.66 -0.52 -3.24; Rh -0.27 -2.85 -2.92; Rh -0.35 1.78 -3.77"}, "site at the step's foot": {"energy_over_the_terrace_site_eV": -1.303, "nearest_neighbours_A": "2 Rh at 2.51, 2 Rh at 2.59, 1 Rh at 2.65", "distance_beyond_the_edge's_row_A": 2.25, "height_over_the_edge's_row_A": -0.03, "most_displaced_atom_of_the_slab": "Rh, by 0.06 Å", "adatom's_Bader_charge_e": 0.0, "adatom's_Hirshfeld_moment_muB": 0.0, "change_in_the_work_function_eV": -0.1, "atoms_around_the_adatom_A": "Rh 0.00 0.00 0.00; Rh -1.37 0.18 -2.09; Rh 1.37 0.18 -2.09; Rh -1.34 2.17 -0.40; Rh 1.35 2.17 -0.40; Rh 0.00 -2.06 -1.66; Rh 0.00 2.45 -2.62; Rh -2.68 -2.08 -1.71; Rh 2.68 -2.08 -1.71"}, "saddle along the step's foot": {"energy_over_the_terrace_site_eV": -0.519, "nearest_neighbours_A": "1 Rh at 2.39, 3 Rh at 2.63", "distance_beyond_the_edge's_row_A": 2.77, "height_over_the_edge's_row_A": -0.11, "most_displaced_atom_of_the_slab": "Rh, by 0.18 Å", "adatom's_Bader_charge_e": 0.01, "adatom's_Hirshfeld_moment_muB": 0.0, "change_in_the_work_function_eV": -0.12, "adatom's_rough_share_of_the_motion_along_the_path": 0.95, "atoms_around_the_adatom_A": "Rh 0.00 0.00 0.00; Rh 0.00 0.74 -2.27; Rh 1.33 -1.54 -1.67; Rh 0.00 2.59 -0.44; Rh -1.33 -1.54 -1.67; Rh 2.68 0.70 -2.10; Rh -2.68 0.70 -2.10; Rh 2.68 2.71 -0.43; Rh -2.68 2.71 -0.43; Rh 0.00 -3.85 -1.26; Rh 0.00 -1.23 -4.01"}}, "clean_surface": {"work_function_eV": {"PBEsol": 5.1, "r²SCAN+rVV10": 5.03, "RPBE": 4.79}, "largest_Hirshfeld_moment_of_an_atom_muB": {"PBEsol": 0.0, "r²SCAN+rVV10": 0.74, "RPBE": 0.0}}, "free_atom": {"moment_muB": {"PBEsol": 3.0, "r²SCAN+rVV10": 3.0, "RPBE": 3.0}}, "notes_on_the_results": {"doubts": ["The clean slab is magnetic in r²SCAN+rVV10 (up to 0.74 μB on an atom), but not in PBEsol and RPBE. That magnetism may be an error of the functional, which its values then carry."]}, "run_times": ["r²SCAN+rVV10 relaxation of a bulk metal in the DFT code (1 atoms): 9 s on 8 vCPUs (AMD EPYC).", "r²SCAN+rVV10 relaxation of a clean slab (80 atoms): 2,381 s on 16 vCPUs (AMD EPYC).", "PBEsol relaxation of a bulk metal in the DFT code (1 atoms): 8 s on 8 vCPUs (AMD EPYC).", "PBEsol relaxation of a clean slab, 2 runs (80 atoms): 177 to 420 s each on 16 vCPUs (AMD EPYC).", "search for sites and paths on the learned potential PET-MAD-S v1.6.0 (81 atoms): 527 s on 8 vCPUs (AMD EPYC).", "PBEsol single points that steer the search in the DFT code, 7 runs (81 atoms): 112 to 288 s each on 16 vCPUs (AMD EPYC).", "search for sites and paths on the learned potential PET-MAD-S v1.6.0, corrected to the DFT points so far, 3 runs (81 atoms): 321 to 622 s each on 8 vCPUs (AMD EPYC).", "PBEsol points that settle a minimum, and its search for lower states, in the DFT code, 3 runs (81 atoms): 519 to 627 s each on 16 vCPUs (AMD EPYC).", "PBEsol points that settle a saddle, and its search for lower states, in the DFT code, 4 runs (81 atoms): 609 to 1,000 s each on 16 vCPUs (AMD EPYC).", "PBEsol single point of a clean slab, with the search for lower states, in the DFT code (80 atoms): 501 s on 16 vCPUs (AMD EPYC).", "PBEsol states of a free atom in the DFT code (1 atoms): 15 s on 8 vCPUs (AMD EPYC).", "PBEsol single points for the adatom's vibrations in the DFT code, 6 runs (81 atoms): 199 to 1,034 s each on 16 vCPUs (AMD EPYC).", "r²SCAN+rVV10 single point of a clean slab, with the search for lower states, in the DFT code (80 atoms): 631 s on 16 vCPUs (AMD EPYC).", "r²SCAN+rVV10 states of a free atom in the DFT code (1 atoms): 35 s on 8 vCPUs (AMD EPYC).", "r²SCAN+rVV10 points that settle a minimum, and its search for lower states, in the DFT code, 3 runs (81 atoms): 1,053 to 1,418 s each on 16 vCPUs (AMD EPYC).", "r²SCAN+rVV10 points that settle a saddle, and its search for lower states, in the DFT code, 4 runs (81 atoms): 1,350 to 1,502 s each on 16 vCPUs (AMD EPYC).", "RPBE relaxation of a bulk metal in the DFT code (1 atoms): 8 s on 8 vCPUs (AMD EPYC).", "RPBE relaxation of a clean slab, 2 runs (80 atoms): 194 to 525 s each on 16 vCPUs (AMD EPYC).", "RPBE single point of a clean slab, with the search for lower states, in the DFT code (80 atoms): 476 s on 16 vCPUs (AMD EPYC).", "RPBE states of a free atom in the DFT code (1 atoms): 13 s on 8 vCPUs (AMD EPYC).", "RPBE points that settle a minimum, and its search for lower states, in the DFT code, 3 runs (81 atoms): 577 to 788 s each on 16 vCPUs (AMD EPYC).", "RPBE points that settle a saddle, and its search for lower states, in the DFT code, 4 runs (81 atoms): 593 to 962 s each on 16 vCPUs (AMD EPYC)."]}